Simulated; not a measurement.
{"formula": "PaSc2Os3", "space_group": "P-3m1", "property": "relaxed structure and formation energy", "method": {"name": "r²SCAN", "program": "dft", "known_error": "On compounds of Pa to Cm in our tests, with or without rVV10, it missed over 50 measured formation enthalpies by 0.07 to 0.08 eV per atom and 147 volumes by 2.2% on average. Its competing phases and elements may have used any of our builds. Put on one zero, their energies agreed within 0.13 meV per atom in nine of ten, but about one magnetic run in fifty ended in another state."}, "notes": ["A learned potential took the relaxation's first steps, and DFT finished it. No distortion of lower symmetry was looked for, except any that an order of spins or orbitals brings, so the crystal may be unstable against one.", "The values with spin–orbit coupling rest on a further run, with no atom moved. All the others leave it out. With Pa to Cm we haven't tested the coupling's effect on the formation energy against measurement, and it can differ much between functionals and between programs.", "The hull is built from a list of measured and predicted phases of these elements, in the same method. Most of those were relaxed by a learned potential and then loosely by DFT, which in a few left the potential's cell as it was.", "In our tests the cohesive energies of 22 transition metals missed by 0.4 eV per atom on average, and a compound carries its elements' errors in proportion.", "In our tests the cohesive energies of Th to Cm missed by up to 1 eV per atom.", "The states at the Fermi level are averaged over about 0.1 eV.", "A label such as Os1 counts that element's sites, in the structure's order.", "Our list of phases has no other structure of this formula, so none was compared.", "Few compounds of Pa have been made, so a missing competing phase is likelier than usual.", "Protactinium has no stable isotope, so this crystal is radioactive.", "DFT can miss strong correlation in the 5f bands of protactinium, so the real states at the Fermi level may be quite different."], "structure": {"cell": {"a": 4.68, "c": 5.664}, "sites": [["Pa", "1a", 0, 0, 0], ["Sc", "2d", "1/3", "2/3", 0.3452], ["Os", "1b", 0, 0, 0.5], ["Os", "2d", "1/3", "2/3", 0.8345]], "relaxed_in": "r²SCAN", "before_relaxation": {"source": "a calculated one from the Alexandria database", "space_group": "P-3m1", "cell": {"a": 4.69, "c": 5.693}, "sites": [["Pa", "1a", 0, 0, 0], ["Sc", "2d", "1/3", "2/3", 0.3452], ["Os", "1b", 0, 0, 0.5], ["Os", "2d", "1/3", "2/3", 0.8344]]}}, "values": {"formation_energy_eV_per_atom": -0.496, "energy_above_hull_meV_per_atom": 1, "cohesive_energy_eV_per_atom": 6.96, "band_gap_eV": 0.0, "states_at_fermi_level_per_eV_per_atom": 0.29, "unenhanced_sommerfeld_coefficient_mJ_per_K2_per_mol_of_atoms": 0.68, "density_g_per_cm3": 13.78, "volume_Å3_per_atom": 17.91, "magnetic_order": "none", "formation_energy_with_spin_orbit_eV_per_atom": -0.504, "band_gap_with_spin_orbit_eV": 0.0, "states_at_fermi_level_with_spin_orbit_per_eV_per_atom": 0.31, "dimensions_of_bonding": 3, "is_polar": false, "nearest_neighbours_Å": {"Sc–Os": 2.77, "Pa–Os": 2.83}, "neighbours": {"Pa": "8 Os (2 at 2.83 and 6 at 2.86 Å) and 6 Sc at 3.34 Å", "Sc": "8 Os (1 at 2.77, 3 at 2.84 and 4 at 2.89 Å), 3 Sc at 3.22 Å and 3 Pa at 3.34 Å", "Os1": "2 Pa at 2.83 Å, 6 Sc at 2.84 Å and 6 Os at 3.30 Å", "Os2": "5 Sc (1 at 2.77 and 4 at 2.89 Å), 3 Pa at 2.86 Å and 6 Os (3 at 3.29 and 3 at 3.30 Å)"}, "lowest_mixture_of_other_formulas": [{"formula": "PaSc3Os4", "space_group": "P4/mmm", "share_of_atoms": 0.889, "formation_energy_eV_per_atom": -0.497, "structure_is_from": "Alexandria"}, {"formula": "PaOs", "space_group": "Cmcm", "share_of_atoms": 0.111, "formation_energy_eV_per_atom": -0.493, "structure_is_from": "OQMD"}], "energy_above_that_mixture_meV_per_atom": 1}, "notes_on_the_results": {"notes": ["The formation energy is relative to tetragonal Pa, hcp Sc (ferromagnetic in r²SCAN, unlike the real metal; the moments lower that metal by about 40 meV per Sc atom) and hcp Os.", "The relaxed crystal is itself among the listed phases, one from Alexandria.", "No lower state came from starting with parallel spins."]}, "run_times": {"relaxation_and_ground_state": ["The learned potential PET-MAD, first guess at the structure, which DFT may not use (6 atoms): 15 s on 4 vCPUs (AMD EPYC).", "r²SCAN single point, 5 runs (6 atoms): from 8 s (100 k-points, spin-polarised) to 15 s (448 k-points, spin-polarised, light settings) on 4 vCPUs (Intel Xeon), summing to 61 s.", "r²SCAN relaxation (6 atoms, 448 k-points, 4 steps): 11 s on 4 vCPUs (Intel Xeon).", "r²SCAN single point with band energies (6 atoms, 525 k-points, bands at 231 k-points): 19 s on 4 vCPUs (Intel Xeon).", "r²SCAN single point with density of states (6 atoms, 180 k-points, 1,440-point k-mesh for the density of states): 20 s on 4 vCPUs (Intel Xeon).", "r²SCAN+SOC single point with density of states (6 atoms, 180 k-points, 1,440-point k-mesh for the density of states): 8 s on 16 vCPUs (AMD EPYC).", "Together these used 11 vCPU-minutes."]}}